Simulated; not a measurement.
{"formula": "VFeRu3", "space_group": "P-1", "property": "altermagnetism and spin splitting", "method": {"name": "r²SCAN", "program": "dft", "known_error": "Its classing of a given order agreed with a second analysis for all 137 antiferromagnets in our tests, so it is as sure as the calculated order and structure."}, "notes": ["The remaining notes are on the crystal's structure and ground state.", "r²SCAN puts the magnetic metals Cr, Fe and Co too low in energy beside many of their compounds, so one that has been made can seem unstable, most of all where that element is among its competing phases.", "r²SCAN can give a metal moments that are too large, or that the real one lacks, and can choose the wrong order."], "values": {"is_altermagnet": false, "largest_spin_moment_within_a_sphere_μB": 2.74}, "structure": {"cell": {"a": 4.631, "b": 5.003, "c": 6.863, "alpha": 108.96, "beta": 90.98, "gamma": 116.93}, "sites": [["V", "2i", 0.0464, 0.3982, 0.1616], ["Fe", "2i", 0.2496, 0.8139, 0.5565], ["Ru", "2i", 0.1589, 0.9869, 0.2406], ["Ru", "2i", 0.3561, 0.4025, 0.646], ["Ru", "2i", 0.4362, 0.1967, 0.9452]], "relaxed_in": "r²SCAN", "starting_structure": "a calculated one from the Alexandria database"}, "ground_state": {"method": "r²SCAN", "program": "dft", "energy_above_hull_meV_per_atom": 139, "magnetic_order": "antiferromagnetic"}, "notes_on_the_results": {"notes": ["In the calculated order, spins are parallel out to 2.56 Å, and opposed in all of the Fe–Fe pairs at 2.76 Å and in none at 3.77 Å. The real crystal's pattern can be another.", "It isn't an altermagnet, since a translation takes one spin's atoms to the other's, which makes the two spins' bands the same at every k-point. None of the orders that were searched is one."]}}